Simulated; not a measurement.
{"formula": "Ba2Fe4AsP3", "space_group": "Amm2", "property": "band gap", "method": {"name": "HSE06, without phonons or spin–orbit coupling", "program": "dft", "known_error": "In our tests HSE06 closed several narrow gaps, of up to 0.3 eV, and an optical one of 0.75 eV. A zero can also be false where the real crystal has a lower symmetry."}, "notes": ["The run keeps the crystal's symmetry, so it could miss a gap that needs orbitals or charges to order.", "The remaining notes are on the crystal's structure and ground state.", "r²SCAN puts the magnetic metals Cr, Fe and Co too low in energy beside many of their compounds, so one that has been made can seem unstable, most of all where that element is among its competing phases.", "In square sheets of Fe in tetrahedra, r²SCAN gives moments that are too large, and often a gap. Real crystals with such sheets are mostly metals, with smaller moments or, as in FeSe and LiFeAs, no magnetic order.", "r²SCAN can give a metal moments that are too large, or that the real one lacks, and can choose the wrong order."], "structure": {"cell": {"a": 5.465, "b": 5.673, "c": 12.824}, "sites": [["Ba", "2a", 0, 0, -0.0005], ["Ba", "2b", 0.5, 0, 0.5], ["Fe", "8f", 0.2543, 0.2468, 0.2539], ["As", "2a", 0, 0, 0.647], ["P", "2a", 0, 0, 0.3487], ["P", "2b", 0.5, 0, 0.1552], ["P", "2b", 0.5, 0, 0.8503]], "relaxed_in": "r²SCAN", "starting_structure": "a calculated one from the Materials Project"}, "values": {"band_gap_eV": 0.0}, "ground_state": {"method": "r²SCAN", "program": "dft", "energy_above_hull_meV_per_atom": 5, "band_gap_eV": 0.0, "magnetic_order": "antiferromagnetic"}, "notes_on_the_results": {"notes": ["The bands touch, cross or nearly do, so any gap is under 0.05 eV.", "The band edges aren't followed once the gap has closed, so how far the bands overlap or have crossed is unknown."]}, "run_times": {"this_property": ["HSE06 single point with band energies (10 atoms, 90 k-points, bands at 5 k-points, spin-polarised): 1.7 min on 16 vCPUs (AMD EPYC).", "HSE06 single point (10 atoms, 90 k-points, spin-polarised): 5.3 min on 16 vCPUs (AMD EPYC).", "Together these used 1.8 vCPU-hours."]}}